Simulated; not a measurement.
{"formula": "Cu2MgO3", "space_group": "Pmmn", "property": "vacancy", "of": {"defect": "O vacancy", "site": ["O", "4e", 0.25, 0.097, 0.8897], "charge": 0}, "method": {"name": "r²SCAN supercell, relaxed in a fixed cell", "program": "dft", "known_error": "In 25 pure metals the vacancy's energy was 0.3 eV from the measured one on average and up to 1.1 eV off, and O's in twelve oxides 0.8 eV and up to 1.9; no alloy or metallic compound was checked, and of magnetic compounds only two oxides, whose O vacancies were 0.3 and 0.9 eV too high."}, "notes": ["It is in an antiferromagnetic supercell of 96 atoms that repeats every 10.2 Å.", "In the compound the chemical potential of O is at most its element's, and wherever it is lower, the vacancy costs less by as much.", "Only the neutral defect was calculated, though in a crystal with a gap a charged one may cost less.", "An element's sites are numbered in the order in which the structure lists them.", "The remaining notes are on the crystal's structure and ground state.", "r²SCAN can choose the wrong magnetic order, or give one to a crystal that really has none."], "caution": "The crystal's structure or ground state is in some doubt; see the notes after the results.", "values": {"formation_energy_with_its_atom_put_in_its_element_eV": 3.11, "the_same_with_no_atom_moved_eV": 3.66, "element_as": "O₂ molecules", "change_of_net_moment_muB": 0.0}, "structure": {"origin_choice": 2, "cell": {"a": 4.001, "b": 9.383, "c": 3.184}, "sites": [["Cu", "4e", 0.25, 0.5868, 0.1646], ["Mg", "2a", 0.25, 0.25, 0.3815], ["O", "2b", 0.25, 0.75, 0.5233], ["O", "4e", 0.25, 0.097, 0.8897]], "relaxed_in": "r²SCAN", "starting_structure": "a measured one from the Crystallography Open Database"}, "ground_state": {"method": "r²SCAN", "program": "dft", "energy_above_hull_meV_per_atom": 35, "magnetic_order": "antiferromagnetic"}, "notes_on_the_results": {"notes": ["Of the sites that DFT relaxed, the cheapest is O2.", "Relaxing moves the nearest atoms: 3 Cu by 0.02 to 0.14 Å inwards; 2 Mg by 0.15 Å outwards on average.", "The crystal's gap in r²SCAN is 1.33 eV, and the vacancy leaves 2.0 electrons in it, about 0.4 eV above the valence band, and 1.0 empty states in it, about 1.0 eV above the valence band.", "A learned potential (PET-OMat) gave DFT its first guesses, and found no other low minimum by pushing the atoms around this vacancy. Also relaxed: O1, 0.51 eV higher (its largest move is Cu's 0.17 Å and its highest filled level lies about 0.6 eV above the valence band).", "The remaining notes are on the crystal's structure and ground state.", "Without a U, the gap in r²SCAN of a compound with moments on an open d shell can be several times too narrow."]}, "run_times": {"this_property": ["The learned potential PET-OMat, relaxations of a supercell with a vacancy (95 atoms, 2 defect positions): 44 s on 16 vCPUs (AMD EPYC).", "r²SCAN relaxation in a fixed cell, 3 runs (9 k-points, spin-polarised): from 85 s (96 atoms, 5 steps) to 1.9 min (95 atoms, 5 steps) on 16 vCPUs (AMD EPYC), summing to 5.1 min.", "r²SCAN single point, 4 runs (spin-polarised): from 13 s (24 atoms, 72 k-points) to 2.8 min (95 atoms, 18 k-points) on 16 vCPUs (AMD EPYC), summing to 5.7 min.", "r²SCAN single point (24 atoms, 36 k-points, spin-polarised): 15 s on 4 vCPUs (AMD EPYC).", "Together these used 3.1 vCPU-hours.", "Its runs, timed or not, include those on the perfect crystal, but not any shared ones behind its element's energy."]}}